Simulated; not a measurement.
{"formula": "MnRuGe", "space_group": "P-62m", "property": "Mössbauer parameters", "of": {"nucleus": "99Ru"}, "method": {"name": "r²SCAN", "program": "dft", "known_error": "In our tests its isomer shifts missed 11 measured ones by 0.06 mm/s on average, of a range of 1.9."}, "notes": ["The parameters are for atoms at rest. Velocities are for the γ ray of 89.4 keV. The coupling is eQVzz, for the excited level's tabulated quadrupole moment Q of +231 mb (Stone, IAEA, INDC(NDS)-0833, 2021).", "The hyperfine field rests on the calculated magnetic order, leaves out its orbital and dipolar parts, which can be as large, and isn't given as a value. In our tests on two oxides, with parallel spins, it was 0.9 and 2.9 times the measured one.", "The isomer shift is against Ru metal, from the density at the nucleus by a straight line that is fitted to the measured shifts of 11 sites. Four of those are complex ions, which we calculated in salts of our own choice. We haven't compared this nucleus's calculated couplings with measured ones.", "The gradients are those of the magnetic state, whose order, uneven filling of the orbitals or slight distortion can give a site a gradient or an asymmetry that the structure's symmetry forbids.", "The remaining notes are on the crystal's structure and ground state.", "r²SCAN can give a metal moments that are too large, or that the real one lacks, and can choose the wrong order.", "r²SCAN's large moments on Mn made several metals' volumes over 5% too large in our tests."], "values": {"sites": {"Ru": {"isomer_shift_mm_per_s": -0.5, "quadrupole_coupling_mm_per_s": -0.28, "Vzz_1e21_V_per_m2": -3.59, "asymmetry": 0.12, "Vzz_axis": "at right angles to c", "contact_hyperfine_field_T": null}}}, "structure": {"cell": {"a": 6.819, "c": 3.214}, "sites": [["Mn", "3f", 0.3929, 0, 0], ["Ru", "3g", 0.7297, 0, 0.5], ["Ge", "1a", 0, 0, 0], ["Ge", "2d", "1/3", "2/3", 0.5]], "relaxed_in": "r²SCAN", "starting_structure": "a calculated one from the Alexandria database"}, "ground_state": {"method": "r²SCAN", "program": "dft", "energy_above_hull_meV_per_atom": 0, "magnetic_order": "ferromagnetic"}, "notes_on_the_results": {"notes": ["At Ru the calculation gives a contact hyperfine field of −41.8 T, counted as positive along the crystal's net spin moment.", "By Löwdin's projections, Ru's d orbitals hold 7.58 electrons, and dxy + dx²−y² − (dxz + dyz)/2 − dz² is −0.11, with z along the axis of Vzz. These counts move charge from anions to cations, so they compare only between sites with like neighbours, and to about 0.03 electron. A positive imbalance makes Vzz more positive, but uneven p orbitals, which aren't counted, often outweigh it."]}, "run_times": {"this_property": ["r²SCAN single point with electric field gradients, 2 runs (9 atoms, spin-polarised): 56 s (2,000 k-points) and 98 s (3,600 k-points) on 16 vCPUs (AMD EPYC).", "r²SCAN single point (9 atoms, 1,024 k-points, spin-polarised): 2.5 min on 4 vCPUs (AMD EPYC).", "Together these used 51 vCPU-minutes."]}}